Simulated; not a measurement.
{"material": "amorphous As₄₀Ge₁₁Te₄₉", "nominal_atomic_percent": {"As": 40.0, "Ge": 11.0, "Te": 49.0}, "how_its_cells_were_made": "A learned potential (a NEP) cooled 6 melts of about 100 atoms (starting temperature 1200 K) at 0.7 K/ps, under 0.3 GPa, and another, PET-MAD, annealed them. VASP, in r²SCAN+rVV10 without spin, then relaxed each glass's atoms and volume at 0 K. The melts were cooled under a load, which was chosen to bring six trial glasses near their measured densities. So fast a quench leaves more disorder than a real glass has, and the composition may really crystallise or unmix.", "cell": "Number 2 of 6. One cell's values scatter about the glass's.", "atoms_in_the_cell": {"As": 40, "Ge": 11, "Te": 49}, "structure": {"method": "A learned potential's quench, last relaxed in r²SCAN+rVV10 by our DFT code.", "cubic_cell_side_angstrom": 14.745, "positions_angstrom": {"As": [[5.57, 6.65, 10.45], [8.69, 12.42, 1.39], [7.0, 12.11, 14.35], [10.62, 7.31, 8.38], [1.61, 2.95, 6.41], [6.18, 9.5, 2.67], [11.17, 2.17, 2.43], [3.04, 1.31, 7.61], [2.88, 12.46, 14.39], [2.15, 14.2, 12.78], [12.05, 4.48, 2.13], [7.39, 1.12, 12.93], [10.68, 9.7, 3.05], [9.47, 5.49, 11.49], [9.95, 9.04, 6.73], [10.05, 13.34, 12.13], [10.73, 2.36, 4.93], [13.5, 11.04, 0.84], [10.12, 7.28, 2.93], [1.48, 5.86, 8.85], [13.18, 4.05, 7.71], [4.54, 9.79, 4.5], [6.24, 8.59, 13.61], [6.8, 2.52, 7.91], [14.57, 4.05, 9.8], [10.28, 3.32, 12.47], [4.5, 7.09, 12.64], [11.44, 2.09, 10.62], [9.37, 10.08, 0.95], [11.77, 11.76, 8.57], [14.03, 14.57, 8.02], [9.54, 10.72, 8.55], [8.42, 0.68, 0.4], [7.57, 13.45, 12.37], [1.6, 13.57, 1.52], [12.72, 5.45, 10.77], [12.7, 4.74, 4.51], [13.96, 13.5, 0.75], [10.87, 6.31, 5.14], [12.5, 4.31, 13.02]], "Ge": [[0.65, 13.03, 6.64], [13.35, 10.11, 7.56], [14.38, 4.18, 1.43], [6.42, 10.02, 6.11], [6.89, 11.88, 2.94], [14.47, 12.15, 4.5], [1.36, 4.48, 3.13], [5.05, 13.5, 0.31], [7.2, 6.6, 0.03], [1.33, 6.8, 11.12], [3.82, 5.08, 9.53]], "Te": [[5.22, 13.88, 2.9], [5.6, 0.65, 9.48], [13.7, 7.72, 11.59], [13.48, 9.82, 5.0], [10.78, 0.26, 14.03], [4.02, 7.35, 5.26], [1.79, 4.81, 12.81], [9.68, 6.67, 13.87], [4.5, 9.42, 0.66], [13.2, 7.5, 7.82], [9.06, 4.35, 5.12], [8.93, 3.04, 1.39], [3.05, 13.9, 6.15], [2.98, 8.85, 11.38], [13.8, 2.04, 12.61], [1.67, 11.38, 2.92], [14.63, 12.92, 12.15], [7.66, 7.76, 6.59], [1.0, 10.99, 8.2], [0.36, 6.4, 0.21], [2.37, 2.26, 4.04], [6.51, 1.63, 5.46], [6.09, 4.29, 14.21], [3.72, 8.18, 7.96], [8.19, 11.68, 5.17], [10.06, 8.94, 10.39], [5.51, 10.82, 8.43], [10.77, 3.34, 8.43], [4.93, 1.04, 13.79], [0.19, 10.52, 13.45], [6.98, 4.53, 11.37], [3.05, 5.63, 1.56], [5.07, 4.42, 7.31], [3.61, 3.05, 11.12], [5.37, 4.07, 2.41], [1.28, 0.91, 9.47], [11.32, 10.76, 14.08], [8.99, 0.41, 5.45], [7.18, 13.24, 8.67], [0.18, 6.19, 4.69], [13.02, 13.88, 3.18], [5.04, 11.52, 11.91], [6.8, 6.47, 2.65], [13.93, 1.84, 6.31], [11.65, 13.12, 6.38], [12.34, 8.03, 1.85], [3.31, 13.11, 10.62], [9.89, 0.1, 9.91], [0.42, 1.99, 0.34]]}}, "density": {"method": "The volume that VASP's r²SCAN+rVV10 gave after the learned potential's quench.", "known_error": "It was about 4% under the measured density in 32 chalcogenide glasses and films.", "g_per_cm3": 5.2}, "thermal_conductivity": {"method": "Calculated by the harmonic theory of Allen and Feldman, in r²SCAN+rVV10 without spin, by our plane-wave PAW DFT code. That relaxed the cell's atoms again at its volume, to 0.003 eV/Å, and found its force constants by perturbation theory, at 300 eV and Γ. They were interpolated to 4×4×4 wavevectors. The long-ranged forces of the Born charges are left out in this cell, where the filled and empty levels at that k-point, which may be a defect's, lie within 0.5 eV, and the levels there are smeared by 0.05 eV. A mode's diffusivity sums its couplings to the others by the heat flux, and we gave that sum's delta function a Gaussian's standard deviation of 0.32 meV, which is four spacings of the lower half of the modes. The modes have Bose–Einstein statistics, and the structure is frozen at every temperature. Anharmonicity, the long free paths of sound waves, any electrons' heat and a film's interfaces are left out.", "known_error": "It usually reads low, and it failed its check on changes. For about 35 chalcogenide glasses and films at room temperature, it gave a median of about 0.75 of the measured value, and 0.6 to 1.15 for eight in ten. Most bulk selenides read about 0.7, as did Ge₂Sb₂Te₅, the best-measured film, while one laboratory's films and two Te-rich glasses mostly read high. It followed the changes among bulk Ge–Ga–Se glasses, but among like tellurides it did worse than assuming none. Other temperatures are unchecked, and many such glasses soften or crystallise below 600 K.", "at_300_k_w_per_m_k": 0.131, "along_x_y_and_z_at_300_k_w_per_m_k": [0.135, 0.131, 0.128], "by_temperature_w_per_m_k": {"100 K": 0.123, "150 K": 0.128, "200 K": 0.13, "250 K": 0.131, "300 K": 0.131, "400 K": 0.132, "500 K": 0.132, "600 K": 0.132}}, "run_times": ["r²SCAN+rVV10 relaxation, perturbation theory and Allen–Feldman sums in our DFT code (100 atoms): 990 s on 16 vCPUs (AMD EPYC)."]}